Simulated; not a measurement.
{"formula": "Y3GaS2", "space_group": "Immm", "property": "Bader charges", "method": {"name": "r²SCAN, with Bader's analysis of the density", "program": "our DFT code", "known_error": "In our tests on over 100 crystals, our DFT code's and VASP's mean charges of an element differed by 0.01 e in the median, and by about 0.3 e at most, in perchlorates, where our DFT code's match a calculation with all the electrons."}, "notes": ["A Bader charge is not an oxidation state: in a salt it's usually smaller, and in an alloy it also counts how the atoms share the space.", "Our own script averages the atoms' charges, and gives any maximum of the density on a bond between two like atoms of a non-metal or metalloid to those atoms.", "Electrons between the atoms, as in an electride, count as an atom's unless the density has a maximum there."], "values": {"mean_charges_e": {"Y": 1.72, "Ga": -1.95, "S": -1.61}, "mean_basin_volumes_Å3": {"Y": 15.9, "Ga": 33.0, "S": 27.7}}, "structure": {"cell": {"a": 3.897, "b": 5.682, "c": 12.305}, "sites": [["Y", "2a", 0, 0, 0], ["Y", "4i", 0, 0, 0.3286], ["Ga", "2d", 0.5, 0, 0.5], ["S", "4j", 0.5, 0, 0.1672]], "relaxed_in": "r²SCAN", "starting_structure": "a calculated one from the Alexandria database"}, "ground_state": {"method": "r²SCAN", "program": "our DFT code", "energy_above_hull_meV_per_atom": 14, "magnetic_order": "none"}, "run_times": {"this_property": ["Our DFT code, r²SCAN single point with Bader charges (6 atoms, 648 k-points): 16 s on 4 vCPUs (AMD EPYC)."]}}